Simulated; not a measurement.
{"step": "a step that breaks Hf140–O290 and O290–H292 and forms O106–H292 and Si160–O290, which the search gave in place of Si–O + H₂O → Si–OH + H–O", "site": "one of the stack's own Si–O bonds", "place": "1.7 Å into the amorphous SiO₂ from interface 1, the upper (001) face of Si under SiO₂", "stack": "HfO₂/SiO₂ on Si(001)", "model": "The clean cell has 289 atoms and is 10.9 × 10.9 Å in the plane. It repeats 16 Å of Si, 6 Å of amorphous SiO₂, 10 Å of amorphous HfO₂ and 6 Å of amorphous SiO₂, with no vacuum. The cell is a periodic stack of 16 Å of Si(001), at its own r²SCAN lattice in the plane, and 10 Å of amorphous HfO₂, of about 9.5 g/cm³, with 6 Å of amorphous SiO₂ between them on each side. The channel's two faces have 24 Si–O and 4 Si–H bonds, and 2 Si–Si between their own atoms. The film has just enough oxygen to close every shell. The learned potentials NEP89 and PET-MAD melted the film and cooled it over about 160 ps, with restraints that kept the faces' chosen bonds, the layers and a small dipole, and kept it from crystallising. It was chosen from several such quenches for a clean gap and a weak field in the channel, in r²SCAN. r²SCAN made and undid 24 defects in it, to let it settle, and relaxed its atoms and its period. A real interface has many local structures, and this is only one model.", "method": "Plane-wave PAW DFT in our DFT code, with waves that fade out about a cutoff of 510 eV and end at 561, the one k-point (¼, ¼, ¼) and 0.01 eV of Gaussian smearing. A model of springs sketched routes for this step, with its possible partners and the sides from which they meet. PET-MAD and another learned potential followed those, and proposed 4 routes. The meta-GGA r²SCAN took a single point at each one's top, and relaxed the ends of each, with all atoms free in a fixed lattice. It ran a climbing-image nudged elastic band of five inner images on 3 of them, and the one with about the lowest top is given, with a preference for the named bonds and for low ends. The screened hybrid HSE06 then relaxed that route's ends and band again. The values in the double range-separated hybrid HISS are single points on HSE06's structures. The values in r²SCAN+rVV10 and the GGA RPBE are single points on r²SCAN's structures. The periodic images of each stage's fitted dipole are removed by this study's own model of layered dielectrics. Every functional's start, top and end were solved with a search for lower electronic states. This is one step at one site of one model, and another mechanism can be lower. The energies have no vibrations, tunnelling or temperature.", "known_errors": "Against 10 measured activation energies of H₂'s reaction with dangling bonds and of the H's loss, with zero-point terms, HSE06 was 0.35 eV off on average (16% of their size). That missed our marks, but beat predicting no change between like cases. The others' mean misses were: HISS 0.36 eV (17%), r²SCAN 0.39 eV (18%). At the Si and Ge of a channel, its barriers counted from H₂ in the gas were on average 0.33 eV too low (21%), and its energies to free an H atom 0.48 eV too high (18%). Some of the measured barriers count from H₂ dissolved in the oxide, which could move that first error by 0.1 eV (6%) either way. Those are all in Si, SiGe, SiC or SiO₂, and no other material's, passivant's or step's energy was checked. In 162 cases drawn at random, a wider search from another seed found a top over 0.1 eV lower in r²SCAN for 11, by up to 1.05 eV (65% of its barrier). In 124 cases, VASP's r²SCAN barrier on the same structures differed by 0.01 eV on average (0.9%).", "notes": ["The path was begun for the named step, so a more direct one between these ends can be much lower.", "In HSE06 and r²SCAN the step between the relaxed ends differs from its name, as O106–Si160 is bonded at both ends.", "In HSE06 the program warned that an end may lie above its minimum, which would make the barrier from it too low."], "conventions": "The reaction energy is the end's less the start's. Each is this route's own local minimum, with the reactants or the products side by side, and their lowest form can lie well under it. Atoms keep their numbers in the clean stack, but for added ones and the site's own H, which follow those, and z runs across the layers. Each near atom is given in one periodic image, so a bond may cross the cell's edge. An IAO charge is an atom's charge in our DFT code's intrinsic atomic orbitals.", "bonds_in_HSE06": {"broken": ["Hf140–O290", "O290–H292"], "formed": ["O106–H292", "Si160–O290"]}, "barrier_eV": {"HSE06": 3.0, "HISS": 3.19, "r²SCAN": 3.01, "r²SCAN+rVV10": 3.01, "RPBE": 2.79}, "reverse_barrier_eV": {"HSE06": 0.59, "HISS": 0.66, "r²SCAN": 0.62, "r²SCAN+rVV10": 0.63, "RPBE": 0.46}, "reaction_energy_eV": {"HSE06": 2.41, "HISS": 2.53, "r²SCAN": 2.39, "r²SCAN+rVV10": 2.38, "RPBE": 2.33}, "eV over the neutral site alone and H₂O in the gas": {"start": {"HSE06": -1.46, "HISS": -1.59, "r²SCAN": -1.64, "r²SCAN+rVV10": -1.84, "RPBE": -0.99}, "top": {"HSE06": 1.54, "HISS": 1.6, "r²SCAN": 1.37, "r²SCAN+rVV10": 1.16, "RPBE": 1.81}, "end": {"HSE06": 0.95, "HISS": 0.94, "r²SCAN": 0.75, "r²SCAN+rVV10": 0.54, "RPBE": 1.34}}, "agreement_of_the_functionals": {"spread_of_the_barrier": "0.40 eV, or 13% of HSE06's barrier", "all_give_the_reaction_energy_one_sign": true}, "paths": {"HSE06": {"distance_along_it_angstrom": [0.0, 2.04, 3.96, 6.03, 8.08, 9.96, 11.59], "uncorrected_energy_eV": [0.0, 0.18, 1.02, 3.0, 2.68, 2.54, 2.41], "lengths_angstrom": {"O106–Si160": [1.61, 1.61, 1.62, 1.79, 1.94, 1.91, 1.91], "O106–H292": [2.96, 2.94, 2.25, 1.07, 0.96, 1.0, 1.0], "Hf140–O290": [2.18, 2.23, 2.95, 3.84, 3.58, 4.05, 4.71], "Si160–O290": [3.64, 3.71, 3.27, 1.86, 1.69, 1.67, 1.68], "O290–H292": [0.99, 0.98, 0.97, 1.41, 2.92, 3.18, 2.83]}}, "r²SCAN": {"distance_along_it_angstrom": [0.0, 2.04, 3.95, 5.98, 8.12, 9.87, 11.62], "uncorrected_energy_eV": [0.0, 0.17, 1.0, 3.01, 2.64, 2.53, 2.39], "lengths_angstrom": {"O106–Si160": [1.61, 1.61, 1.62, 1.79, 1.93, 1.91, 1.91], "O106–H292": [2.94, 2.93, 2.23, 1.07, 0.97, 1.0, 1.0], "Hf140–O290": [2.17, 2.22, 2.91, 3.77, 3.53, 4.01, 4.72], "Si160–O290": [3.64, 3.68, 3.27, 1.87, 1.69, 1.68, 1.68], "O290–H292": [1.0, 0.98, 0.97, 1.44, 2.97, 3.19, 2.83]}}}, "hydrogen's_vibrations_in_r²SCAN": {"moving_atoms_with_all_others_held": ["H292"], "harmonic_modes_per_cm": {"start": [827, 1298, 3009], "top": [628, 1110, 2279], "end": [725, 1215, 2895]}, "note": "The top's unstable mode needs atoms that are held here, so it isn't among these, and the top's zero-point term keeps a mode too many.", "zero_point_energy_to_add_eV": {"barrier": {"H": -0.069, "D": -0.049}, "reverse_barrier": {"H": -0.051, "D": -0.036}, "reaction_energy": {"H": -0.019, "D": -0.013}}}, "rates": {"about": "Estimates as (kT/h) exp(−barrier/kT), with any zero-point term above, and with no entropy or tunnelling. They are for atoms that already lie as at that end, so the supply of a reactant isn't in them. A barrier under 0.15 eV has none, nor has a path with no top between its ends, or an end that is held or that lies over a dip. The isotope ratio is from the harmonic partition functions of the modes above. An error of 0.1 eV is a factor of 18 at 125 °C, and of 6 at 400 °C.", "forward at 125 °C": {"log10_per_second": {"HSE06": -24.2, "HISS": -26.6, "r²SCAN": -24.3, "r²SCAN+rVV10": -24.3, "RPBE": -21.5}, "spread_in_decades": 5.1, "rate_over_that_with_D_for_every_moving_H": 1.7}, "forward at 400 °C": {"log10_per_second": {"HSE06": -8.8, "HISS": -10.2, "r²SCAN": -8.9, "r²SCAN+rVV10": -8.9, "RPBE": -7.2}, "spread_in_decades": 3.0, "rate_over_that_with_D_for_every_moving_H": 1.3}, "reverse at 125 °C": {"log10_per_second": {"HSE06": 6.1, "HISS": 5.2, "r²SCAN": 5.7, "r²SCAN+rVV10": 5.6, "RPBE": 7.7}, "spread_in_decades": 2.5, "rate_over_that_with_D_for_every_moving_H": 1.5}, "reverse at 400 °C": {"log10_per_second": {"HSE06": 9.1, "HISS": 8.6, "r²SCAN": 8.9, "r²SCAN+rVV10": 8.8, "RPBE": 10.1}, "spread_in_decades": 1.5, "rate_over_that_with_D_for_every_moving_H": 1.2}}, "electrons_in_HSE06": {"gap of Si, eV": 1.13, "start": {"iao_charges": {"O290": -0.69, "H291": 0.44, "H292": 0.41, "O106": -0.91, "Si160": 1.83}}, "top": {"iao_charges": {"O290": -0.85, "H291": 0.4, "H292": 0.4, "O106": -0.78, "Si160": 1.79}}, "end": {"iao_charges": {"O290": -0.86, "H291": 0.4, "H292": 0.39, "O106": -0.77, "Si160": 1.78}}}, "ends_in_HSE06": {"start": [{"atom": "O290", "bonds_angstrom": {"H291": 0.962, "H292": 0.994, "Hf140": 2.175}, "bond_angles_degrees": [110.2, 113.4, 113.8]}, {"atom": "H291", "bonds_angstrom": {"O290": 0.962}}, {"atom": "H292", "bonds_angstrom": {"O290": 0.994}}, {"atom": "O106", "bonds_angstrom": {"Si160": 1.606, "Si95": 1.636}, "bond_angles_degrees": [142.3]}, {"atom": "Si160", "bonds_angstrom": {"O220": 1.603, "O106": 1.606, "O236": 1.622, "O169": 1.636}, "bond_angles_degrees": [102.2, 104.9, 106.8, 107.3, 112.3, 123.4]}], "end": [{"atom": "O290", "bonds_angstrom": {"H291": 0.955, "Si160": 1.677}, "bond_angles_degrees": [112.1]}, {"atom": "H291", "bonds_angstrom": {"O290": 0.955}}, {"atom": "H292", "bonds_angstrom": {"O106": 0.995}}, {"atom": "O106", "bonds_angstrom": {"H292": 0.995, "Si95": 1.697, "Si160": 1.908}, "bond_angles_degrees": [107.9, 118.9, 120.4]}, {"atom": "Si160", "bonds_angstrom": {"O169": 1.657, "O236": 1.664, "O220": 1.676, "O290": 1.677, "O106": 1.908}}]}, "near_atoms_in_HSE06_angstrom": {"start": {"H292": [0.87, 0.81, 2.11], "O106": [0.5, -0.85, -0.31], "O290": [0.67, 1.78, 2.24], "Si160": [0.69, -1.67, 1.06], "H291": [1.0, 2.29, 1.5], "Si95": [1.24, -0.51, -1.73], "O236": [-0.78, -2.1, 1.58], "O99": [2.43, 0.5, -1.27], "Si84": [-0.36, 0.63, -3.0], "O220": [1.88, -2.72, 0.81], "O169": [1.31, -0.74, 2.26], "O103": [-2.11, 2.39, -0.36], "Si92": [-1.34, 2.49, -1.83], "O101": [-1.58, -2.95, -0.64], "Si119": [-2.04, -2.9, 0.91], "O272": [-3.54, -2.28, 1.05], "Si85": [2.4, -2.16, -3.01], "Si282": [1.75, -1.12, 3.81], "H104": [0.76, 4.52, -0.42], "Si90": [-1.99, -3.77, -1.98], "Si251": [3.27, -3.54, 0.96], "O139": [1.71, 0.35, 4.48], "O143": [-1.36, -0.5, 4.65], "O120": [-1.96, -4.38, 1.52], "O127": [0.63, -2.15, 4.4], "Si81": [-3.08, -2.25, -3.34], "Hf140": [1.31, 2.53, 4.18], "O173": [-0.46, 1.97, 5.0], "O201": [2.05, 3.91, 2.97], "O242": [4.4, 1.49, 2.57], "O105": [3.58, -4.1, -0.52], "Si82": [-0.34, -4.97, -3.11]}, "top, those over 0.1 Å from the start": {"H292": [0.0, 0.0, 0.0], "O106": [0.39, -0.86, -0.5], "O290": [0.07, 0.28, 1.38], "Si160": [0.68, -1.46, 1.16], "H291": [-0.78, 0.27, 1.83], "Si95": [1.28, -0.53, -1.9], "O220": [1.76, -2.59, 0.49], "O169": [1.74, -1.23, 2.38], "Si282": [1.81, -1.21, 3.96], "Si251": [3.1, -3.44, 0.9], "O127": [0.64, -2.18, 4.54], "O173": [-0.45, 1.97, 4.87]}, "end, those over 0.1 Å from the start": {"H292": [-0.25, -2.22, -0.92], "O106": [0.62, -1.77, -0.77], "O290": [0.36, 0.24, 0.35], "Si160": [0.71, -1.24, 1.06], "H291": [0.43, 0.96, 0.97], "Si95": [1.26, -0.73, -1.96], "O236": [-0.72, -1.99, 1.45], "O99": [2.46, 0.18, -1.33], "O220": [2.12, -2.15, 1.06], "O169": [1.12, -0.53, 2.5], "Si85": [2.46, -2.25, -3.25], "Si282": [1.75, -1.02, 3.88], "Si251": [3.22, -3.31, 1.04], "O139": [1.8, 0.46, 4.61], "O127": [0.71, -2.09, 4.55], "Hf140": [1.42, 2.61, 4.28], "O173": [-0.42, 2.01, 4.89], "O105": [3.37, -3.89, -0.47]}}, "other_routes_in_r²SCAN": ["It came to the given one's energies again.", "Its top lies 0.14 eV over the given one's, and in it O106–Si160 doesn't change as named."], "run_times": ["r²SCAN relaxation in our DFT code (289 atoms): 156 s on 16 vCPUs (AMD EPYC).", "r²SCAN single point with a search for lower states in our DFT code, 4 runs (289 to 292 atoms): 184 to 407 s each on 32 vCPUs (AMD EPYC, Intel Xeon).", "sketches of the reaction's routes from a model of springs: 5 s on 2 vCPUs (AMD EPYC).", "searches for saddles and their ends with a learned potential, and not DFT (292 atoms): 72 s on one shared H100.", "r²SCAN single point in our DFT code, 4 runs (292 atoms): 109 to 238 s each on 16 vCPUs (Intel Xeon, Intel Xeon 6975P-C).", "r²SCAN relaxation of a reaction's end in our DFT code, 8 runs (292 atoms): 233 to 1,131 s each on 16 vCPUs (AMD EPYC, Intel Xeon).", "search of the reaction's routes with the learned potential PET-MAD (292 atoms): 965 s on 16 vCPUs (AMD EPYC).", "r²SCAN elastic band in our DFT code (292 atoms): 107 s on one H100.", "r²SCAN elastic band in our DFT code, 2 runs (292 atoms): 1,113 to 1,462 s each on 32 vCPUs (AMD EPYC).", "HSE06 relaxation in our DFT code (289 atoms): 481 s on 32 vCPUs (AMD EPYC).", "HSE06 single point with a search for lower states in our DFT code, 4 runs (289 to 292 atoms): 74 to 75 s each on one H100.", "HSE06 relaxation of a reaction's end in our DFT code, 2 runs (292 atoms): 24 to 27 s each on one H100.", "HSE06 elastic band in our DFT code (292 atoms): 244 s on one H100.", "HISS single point with a search for lower states in our DFT code, 3 runs (292 atoms): 94 to 120 s each on one H100.", "HISS single point with a search for lower states in our DFT code (289 atoms): 100 s on one H200.", "RPBE single point with a search for lower states in our DFT code, 4 runs (289 to 292 atoms): 114 to 446 s each on 32 vCPUs (AMD EPYC, Intel Xeon).", "r²SCAN+rVV10 single point with a search for lower states in our DFT code, 4 runs (289 to 292 atoms): 104 to 232 s each on 32 vCPUs (AMD EPYC, Intel Xeon).", "r²SCAN displacements of hydrogen in our DFT code, 3 runs (292 atoms): 348 to 827 s each on 16 vCPUs (AMD EPYC, Intel Xeon)."]}